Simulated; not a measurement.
{"formula": "Y6Ni2Ag", "space_group": "Immm", "property": "plasma frequency and Fermi velocity", "method": {"name": "r²SCAN", "program": "The DFT code and BoltzTraP2 26.3.1", "known_error": "In our tests on 28 metals, its plasma frequencies missed the measured ones by 13% in the median and were mostly too high, most of all in the magnets Fe and FeSn, at 1.7 and 2.6 times the measured."}, "notes": ["BoltzTraP2 interpolated the bands from 1530 irreducible k-points. The sums over the Fermi surface are at 300 K, without spin–orbit coupling. The plasma frequency is Drude's, unscreened. All electrons are taken to have one mean free path λ, which isn't calculated. Correlations that make electrons heavier are left out."], "values": {"plasma_frequency_eV": 1.55, "rms_fermi_velocity_1e5_m_per_s": 1.46, "resistivity_times_mean_free_path_1e-16_ohm_m2": 33.1, "lowest_plasma_frequency_eV": 1.27, "highest_plasma_frequency_eV": 1.78, "resistivity_times_mean_free_path_along_best_axis_1e-16_ohm_m2": 27.6, "resistivity_times_mean_free_path_along_worst_axis_1e-16_ohm_m2": 44.1}, "structure": {"cell": {"a": 9.413, "b": 9.637, "c": 9.884}, "sites": [["Y", "8l", 0, 0.3065, 0.2375], ["Y", "8m", 0.1906, 0, 0.1733], ["Y", "8n", 0.2825, 0.3204, 0], ["Ni", "4g", 0, 0.1514, 0], ["Ni", "4i", 0, 0, 0.3828], ["Ag", "2b", 0, 0.5, 0.5], ["Ag", "2d", 0.5, 0, 0.5]], "relaxed_in": "r²SCAN", "starting_structure": "a calculated one from the Alexandria database"}, "ground_state": {"method": "r²SCAN", "program": "dft", "energy_above_hull_meV_per_atom": 13, "magnetic_order": "none"}, "notes_on_the_results": {"notes": ["The plasma frequency is 1.78 eV along a, 1.56 along c and 1.27 along b, with a root mean square of 1.55. On their own k-mesh, these sums have 1.08 states per eV and atom at the Fermi level.", "The resistivity times λ is 27.6 × 10⁻¹⁶ Ω m² along a, 31.5 along c and 44.1 along b, with a harmonic mean of 33.1."]}, "run_times": {"this_property": ["r²SCAN single point with band energies, 10 runs (18 atoms, 96 k-points): from 17 s (bands at 38 k-points) to 1.7 min (bands at 591 k-points) on 16 vCPUs (AMD EPYC), summing to 8.9 min.", "BoltzTraP2, band interpolation and Boltzmann transport, 5 runs (18 atoms, 11 bands): from 2 s (89 irreducible k-points) to 17 s (1,530 irreducible k-points) on 4 vCPUs (AMD EPYC), summing to 30 s.", "Together these used 2.4 vCPU-hours."]}}